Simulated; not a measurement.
{"material": "amorphous W₆₅Si₃₅", "nominal_atomic_percent": {"Si": 35.0, "W": 65.0}, "how_its_cells_were_made": "The learned potential PET-MAD-S 1.6 cooled 6 melts of about 100 atoms (starting temperature 2800 to 3200 K) at 31 to 35 K/ps, with its pressure corrected to DFT's, to 45% of their starting temperature, and then to 300 K in a few ps. VASP, in r²SCAN at one k-point, without spin, then relaxed each glass's atoms and volume at 0 K. So fast a quench leaves more disorder than a real glass has, and the composition may really crystallise or unmix.", "cell": "Number 2 of 5. One cell's values scatter about the glass's.", "atoms_in_the_cell": {"Si": 35, "W": 65}, "structure": {"method": "A learned potential's quench, relaxed in r²SCAN by VASP.", "cubic_cell_side_angstrom": 11.455, "positions_angstrom": {"Si": [[8.17, 1.02, 5.49], [1.57, 0.42, 7.87], [8.96, 6.04, 1.86], [2.88, 8.6, 6.45], [7.58, 6.1, 6.17], [7.42, 0.06, 1.69], [4.4, 11.37, 4.23], [1.49, 1.52, 10.15], [5.65, 4.88, 4.85], [2.07, 6.1, 4.07], [7.54, 6.59, 3.71], [3.67, 2.69, 0.61], [1.76, 7.77, 8.86], [3.73, 10.49, 7.86], [11.03, 6.06, 5.28], [4.47, 9.73, 10.6], [4.36, 3.81, 2.79], [3.99, 5.2, 7.5], [7.55, 4.27, 8.05], [10.79, 7.7, 9.39], [10.67, 1.98, 2.88], [0.12, 0.05, 1.73], [10.36, 5.64, 11.02], [1.39, 1.96, 5.78], [11.43, 9.54, 10.96], [0.69, 4.19, 6.37], [6.88, 7.53, 10.25], [0.45, 10.55, 4.02], [2.37, 7.36, 1.95], [6.42, 0.92, 7.99], [10.05, 9.49, 5.4], [2.9, 1.92, 3.73], [5.71, 8.46, 3.62], [4.23, 3.56, 9.73], [2.5, 9.38, 0.68]], "W": [[5.41, 3.12, 7.32], [3.24, 8.68, 3.9], [7.07, 9.63, 11.43], [1.29, 2.26, 1.37], [8.45, 10.53, 7.17], [5.53, 2.33, 4.59], [5.16, 4.62, 0.37], [5.06, 10.1, 1.73], [5.85, 0.57, 11.05], [2.38, 3.23, 8.08], [4.46, 6.29, 3.0], [5.73, 5.67, 9.14], [1.05, 7.2, 11.2], [9.53, 7.86, 0.31], [3.18, 4.08, 5.24], [9.9, 3.75, 1.27], [8.17, 2.08, 3.19], [6.92, 7.97, 7.66], [0.96, 3.7, 3.65], [2.89, 5.66, 9.79], [2.22, 10.84, 5.59], [3.76, 1.28, 6.43], [4.97, 7.02, 5.96], [6.48, 7.06, 1.31], [0.1, 9.38, 7.51], [3.98, 1.1, 9.23], [8.27, 0.5, 9.97], [2.53, 4.99, 1.17], [2.54, 11.14, 2.6], [0.17, 6.0, 2.06], [7.74, 5.19, 11.28], [7.7, 3.58, 5.55], [3.2, 0.33, 0.2], [7.7, 2.41, 0.6], [9.57, 11.13, 3.5], [9.96, 7.65, 3.59], [5.37, 1.52, 2.12], [0.81, 8.19, 5.02], [9.58, 10.64, 0.6], [8.75, 6.29, 9.03], [4.14, 7.32, 0.03], [0.77, 3.99, 10.81], [10.91, 0.24, 6.29], [5.24, 9.68, 6.01], [6.94, 4.43, 2.58], [7.93, 9.04, 2.46], [10.78, 11.38, 9.17], [10.57, 1.62, 11.24], [6.8, 11.01, 4.07], [9.69, 4.66, 6.91], [6.17, 10.15, 8.86], [9.37, 3.53, 9.77], [11.29, 2.46, 8.22], [2.05, 10.15, 9.69], [1.91, 6.36, 6.79], [8.74, 1.9, 7.7], [0.16, 5.42, 8.7], [8.83, 9.22, 9.39], [0.33, 8.94, 2.08], [4.26, 7.98, 8.53], [7.69, 8.55, 5.22], [6.6, 2.83, 9.79], [9.66, 4.59, 3.79], [10.39, 2.5, 5.28], [9.72, 7.54, 6.96]]}}, "density": {"method": "The volume that VASP's r²SCAN gave after the learned potential's quench.", "known_error": "Against 31 measured amorphous metals it was 3% high on average, and its root-mean-square error in a change was 9%.", "g_per_cm3": 14.3}, "resistivity": {"method": "Calculated by the Kubo–Greenwood formula, in r²SCAN without spin, by our plane-wave PAW DFT code, at 500 eV on a shifted 3×3×3 mesh. The formula's delta function is broadened to a half-width of 0.1 eV at 1/e of its height. The conductivity is averaged over the axes. The structure is VASP's relaxed one, with no thermal motion, so the temperature enters only by the Fermi function. Spin–orbit coupling, localisation beyond the cell, and a real sample's impurities, voids and surfaces are left out.", "known_error": "It narrowly missed our bar on 93 measured amorphous metals with under 40% of Mn, Fe and Co. It was about 10% low on average, and the root-mean-square error of the logarithm was 26% (32% among films), against 53% for one constant. By a split made afterwards, the 71 that are based on transition metals give 21% against 28%, with 83% of clearly different pairs in the right order, where our bar is 85%. All ten that measure over 300 µΩ cm came out at 0.4 to 0.7 of that. Only one of the 93 held nitrogen, and none was a boride or phosphide of an early transition metal.", "at_300_k_microohm_cm": 166.0, "at_other_broadenings_microohm_cm": {"0.05 eV": 179.0, "0.2 eV": 165.0, "0.4 eV": 165.0}, "notes_on_the_results": {"cautions": ["Among the checked alloys that were calculated at 100 to 200 µΩ cm, one constant did as well as this method (22%), so a small difference from another such alloy may not be real."]}}, "density_of_states": {"method": "Our sums over the same levels, in r²SCAN without spin, by our plane-wave PAW DFT code, each broadened by exp(−x²/s²) with s = 0.15 eV, and counting both spins.", "known_error": "It wasn't checked against measurements. A measured Sommerfeld coefficient is larger than the bare one, by the electrons' coupling to vibrations and spins.", "at_the_fermi_level_per_ev_and_atom": 0.54}, "run_times": ["r²SCAN ground state and Kubo–Greenwood sums in our DFT code (100 atoms): 171 s on 16 vCPUs (AMD EPYC)."]}